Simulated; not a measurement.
{"formula": "K2AgSb", "space_group": "Cmcm", "property": "spin–orbit splittings at the band edges", "method": {"name": "r²SCAN with spin–orbit coupling", "program": "dft", "known_error": "In our tests on 11 semiconductors with no atom heavier than tellurium, r²SCAN's split-off energies were typically 5% under the measured ones (in Carrier and Wei, arXiv:cond-mat/0403409), while its gaps are usually too narrow, and its spin splittings have had only one test against measurement (Sakano et al., arXiv:1205.3005)."}, "notes": ["The bands, and so the gap, were made self-consistent with spin–orbit coupling, with no atom moved.", "The crystal has an inversion, which with time reversal keeps every level twofold, so no band's spins are split.", "Coordinates of k are in the reciprocal axes of the conventional cell.", "The remaining notes are on the crystal's structure and ground state.", "The gap in r²SCAN+rVV10 is typically 20 to 30% too narrow, by our tests."], "values": {"r²SCAN_gap_without_the_coupling_eV": 1.43, "r²SCAN_gap_with_the_coupling_eV": 1.4, "valence_top_at": "zone-boundary point k = (1, 0, 0)", "conduction_bottom_at": "Γ", "valence_spin_splitting_meV": 0, "valence_spin_splitting_coefficient_α_eV_Å": 0, "conduction_spin_splitting_meV": 0, "conduction_spin_splitting_coefficient_α_eV_Å": 0}, "structure": {"cell": {"a": 10.384, "b": 8.283, "c": 6.199}, "sites": [["K", "8g", 0.1719, 0.3526, 0.25], ["Ag", "4a", 0, 0, 0], ["Sb", "4c", 0, 0.7338, 0.25]], "relaxed_in": "r²SCAN+rVV10", "starting_structure": "a measured one from the Crystallography Open Database"}, "ground_state": {"method": "r²SCAN+rVV10", "program": "dft", "energy_above_hull_meV_per_atom": 0, "magnetic_order": "none"}, "notes_on_the_results": {"notes": ["Without the coupling, the valence edge at the zone-boundary point k = (1, 0, 0) has three levels within 543 meV. With it, the second pair of levels there lies 423 meV lower than the first, and the third 668 meV lower. The closest fit to one threefold level has a split-off energy of 300 meV. That doesn't count as a value, since levels so far apart may be unrelated, and fit by chance.", "Without the coupling, the conduction edge isn't a threefold level that lies clear of the other bands, so it gets no split-off energy.", "The remaining notes are on the crystal's structure and ground state.", "The crystal's relaxation began in space group C222_1 with 8 atoms in the primitive cell, and ended within 0.03 Å of the higher symmetry of space group Cmcm."]}, "run_times": {"this_property": ["r²SCAN single point, 2 runs (8 atoms): 9 s (36 k-points) and 12 s (144 k-points) on 4 vCPUs (AMD EPYC).", "r²SCAN single point with band energies, 2 runs (8 atoms, 36 k-points): 9 s (bands at 32 k-points) and 15 s (bands at 67 k-points) on 4 vCPUs (AMD EPYC).", "r²SCAN+SOC single point with band energies (8 atoms, 36 k-points, with a search for the band edges over many further k-points): 18 s on 16 vCPUs (AMD EPYC).", "Together these used 7.8 vCPU-minutes."]}}